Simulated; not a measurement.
{"formula": "Pd7Pt5", "space_group": "C2/m", "property": "Bader charges", "method": {"name": "r²SCAN, with Bader's analysis of the density", "program": "our DFT code", "known_error": "In our tests on over 100 crystals, our DFT code's and VASP's mean charges of an element differed by 0.01 e in the median, and by about 0.3 e at most, in perchlorates, where our DFT code's match a calculation with all the electrons."}, "notes": ["Sites are numbered by element in the order of the structure's list, and are given only where an element's atoms differ by 0.05 e or more.", "A Bader charge is not an oxidation state: in a salt it's usually smaller, and in an alloy it also counts how the atoms share the space.", "Our own script averages the atoms' charges, and gives any maximum of the density on a bond between two like atoms of a non-metal or metalloid to those atoms.", "Electrons between the atoms, as in an electride, count as an atom's unless the density has a maximum there.", "The values leave out spin–orbit coupling."], "caution": "The crystal's structure or ground state is in some doubt; see the notes after the results.", "values": {"mean_charges_e": {"Pd": 0.09, "Pt": -0.13}, "charges_of_unlike_sites_e": {"Pt1": -0.15, "Pt2": -0.14, "Pt3": -0.1}, "mean_basin_volumes_Å3": {"Pd": 14.3, "Pt": 16.4}}, "structure": {"cell": {"a": 8.293, "b": 4.692, "c": 9.784, "beta": 106.41}, "sites": [["Pd", "2a", 0, 0, 0], ["Pd", "4i", 0.0827, 0, 0.7497], ["Pd", "4i", 0.1666, 0, 0.4979], ["Pd", "4i", 0.414, 0, 0.7515], ["Pt", "2d", 0, 0.5, 0.5], ["Pt", "4i", 0.2559, 0, 0.2534], ["Pt", "4i", 0.3323, 0, 0.0023]], "relaxed_in": "r²SCAN", "starting_structure": "a calculated one from the Alexandria database"}, "ground_state": {"method": "r²SCAN", "program": "our DFT code", "energy_above_hull_meV_per_atom": 56, "magnetic_order": "none"}, "notes_on_the_results": {"notes": ["The remaining notes are on the crystal's structure and ground state.", "Another structure of this formula, one from Alexandria in space group Cm, lies 41 meV per atom below the crystal."]}, "run_times": {"this_property": ["Our DFT code, r²SCAN single point with Bader charges (12 atoms, 540 k-points): 32 s on 16 vCPUs (Intel Xeon)."]}}